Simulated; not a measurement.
{"formula": "RbY3F10", "space_group": "Fm-3m", "property": "refractive index and optical absorption", "method": {"name": "r²SCAN by independent particles, moved to HSE06's gap, without excitons, local fields, phonons or spin–orbit coupling", "program": "dft", "known_error": "In our tests on 54 crystals with direct gaps over 1.2 eV, it missed the refractive index measured below the gap by 3% on average, while Abbe numbers were about a quarter too high, and absorption near the edge was often only half the measured."}, "notes": ["The onsets rest on HSE06's gap, which is too narrow in such halides, and leave out excitons, which lower a real edge and so take back part of that error. In our tests on five, that gap lay from 1.5 eV under the measured edge of absorption to 0.3 above it.", "The remaining notes are on the crystal's structure and ground state.", "The gap of a halide in r²SCAN is typically 25 to 35% too narrow, by our tests."], "values": {"refractive_index_at_long_wavelengths": 1.52, "electronic_permittivity": 2.3, "refractive_index_at_589_nm": 1.52, "abbe_number": 100, "onset_of_direct_absorption_at_1_per_μm_eV": 9.57, "onset_above_band_gap_eV": 0.26, "onset_of_direct_absorption_at_10_per_μm_eV": 9.78, "direct_absorption_at_589_nm_per_μm": 0, "efficiency_of_an_ideal_solar_cell_0.5_μm_thick_by_direct_absorption_percent": 0.0}, "structure": {"cell": {"a": 11.589}, "sites": [["Rb", "8c", 0.25, 0.25, 0.25], ["Y", "24e", 0.2599, 0, 0], ["F", "32f", 0.3893, 0.3893, 0.3893], ["F", "48h", 0, 0.1655, 0.1655]], "relaxed_in": "r²SCAN", "starting_structure": "a calculated one from the Materials Cloud three-dimensional crystals database, as copied in the data set Massive Atomic Diversity"}, "ground_state": {"method": "r²SCAN", "program": "dft", "energy_above_hull_meV_per_atom": 0, "magnetic_order": "none"}, "notes_on_the_results": {"notes": ["Every transition is moved up by 1.53 eV, which makes the least direct gap 9.31 eV, as in HSE06. That is also its band gap.", "The transition across r²SCAN's least direct gap, at Γ, is forbidden or nearly so: its Kane energy 2|p|²/m is under 0.01 eV. The first transition at that point whose mean Kane energy is 1 eV or more lies 0.26 eV higher.", "Up to 16 eV, the mean ε₂, smoothed, has peaks of 0.32 at 9.8 eV, 3.5 at 12.2 eV and 4.4 at 13.3 eV."]}, "run_times": {"this_property": ["HSE06 single point with band energies (28 atoms, 16 k-points, bands at 2 k-points): 17 s on 16 vCPUs (AMD EPYC).", "r²SCAN single point with independent-particle optics, 2 runs (28 atoms, 4×4×4 k-mesh): 20 s (1 k-point for the optics, 98 empty bands) and 4.5 min (131 empty bands) on 4 vCPUs (AMD EPYC).", "Together these used 24 vCPU-minutes."]}}